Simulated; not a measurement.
{"formula": "LiAgGaF5", "space_group": "C2/c", "property": "band gap under pressure", "method": {"name": "r²SCAN, from cells of slightly less and more volume with the shape and atoms relaxed, at 0 K", "program": "dft", "known_error": "In our tests of r²SCAN on nine mostly stiff crystals without moments, the gap's dE/d ln V was on average 1.0 eV from the measured one and its dE/dP 7 meV per GPa, though a soft crystal's error per GPa can be many times that."}, "notes": ["The remaining notes are on the crystal's structure and ground state.", "r²SCAN puts Cu's and Ag's filled d levels too high, so such a compound's gap is typically 1 to 2 eV too narrow, and can close."], "caution": "Some of these results are doubtful; see the notes after them.", "values": {"gap_slope_with_pressure_meV_per_GPa": -35.2, "gap_slope_with_log_volume_eV": 1.46, "least_direct_gap_slope_with_log_volume_eV": 1.46, "hydrostatic_bulk_modulus_GPa": 41.4}, "structure": {"cell": {"a": 6.574, "b": 9.115, "c": 7.3, "beta": 112.83}, "sites": [["Li", "4e", 0, 0.3121, 0.25], ["Ag", "4e", 0, 0.6597, 0.25], ["Ga", "4a", 0, 0, 0], ["F", "4e", 0, 0.9337, 0.25], ["F", "8f", 0.1, 0.1886, 0.1013], ["F", "8f", 0.207, 0.4386, 0.4228]], "relaxed_in": "r²SCAN", "starting_structure": "a calculated one from the Alexandria database"}, "ground_state": {"method": "r²SCAN", "program": "dft", "energy_above_hull_meV_per_atom": 7, "band_gap_eV": 3.07, "magnetic_order": "none"}, "notes_on_the_results": {"notes": ["With 2% less and more volume (steps of 0.02 in ln V), and the shape and atoms relaxed, the pressure changes by +0.87 and −0.79 GPa, which is a bulk modulus of 41.4 GPa. Each 1% of volume changes a by 0.84%, b by 0.17% and c by 0.40%, and the angles too.", "The r²SCAN gap changes by −26 meV when squeezed and by +33 meV when stretched, so dE/d ln V is 1.46 eV and dE/dP is −35.2 meV per GPa.", "The gap stays direct, so the least direct gap has nearly the same slope.", "Its elastic constants didn't settle whether the structure is mechanically stable, and these results are for it with its symmetry kept."]}, "run_times": {"this_property": ["r²SCAN relaxation in a fixed cell, 9 runs (16 atoms, 192 k-points): from 6 s (3 steps) to 34 s (4 steps) on 16 vCPUs, summing to 2.6 min.", "r²SCAN single point with band energies (16 atoms, 48 k-points, bands at 54 k-points): 25 s on 4 vCPUs (Intel Xeon).", "r²SCAN single point with band energies, 2 runs (16 atoms, bands at 58 k-points): 7 s (45 k-points) and 8 s (48 k-points) on 16 vCPUs (Intel Xeon).", "Together these used 48 vCPU-minutes."]}}